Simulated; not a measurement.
{"formula": "SrCrThN4", "space_group": "P2_1/m", "property": "refractive index and optical absorption", "method": {"name": "r²SCAN by independent particles, moved to HSE06's gap, without excitons, local fields, phonons or spin–orbit coupling", "program": "dft", "known_error": "In our tests on 54 crystals with direct gaps over 1.2 eV, it missed the refractive index measured below the gap by 3% on average, while Abbe numbers were about a quarter too high, and absorption near the edge was often only half the measured."}, "notes": ["The onsets share the error of HSE06's gap. In our tests on eight compounds of Cr, Fe, Co or Ni without moments, HSE06's gap was always wider than the measured one, by 0.5 to 2.3 eV, about as much as it lay above plain r²SCAN's.", "Coordinates of k are in the reciprocal axes of the conventional cell.", "The remaining notes are on the crystal's structure and ground state.", "The gap in r²SCAN is typically 20 to 30% too narrow, by our tests."], "values": {"refractive_index_at_long_wavelengths": 2.53, "electronic_permittivity": 6.4, "refractive_index_at_589_nm": 2.71, "refractive_index_at_589_nm_by_polarisation": {"nearly perpendicular to the ab plane": 2.57, "along b": 2.67, "at 4° from a": 2.88}, "birefringence_at_long_wavelengths": 0.245, "birefringence_at_589_nm": 0.308, "abbe_number": 9.6, "onset_of_direct_absorption_at_1_per_μm_eV": 2.94, "onset_above_band_gap_eV": 0.23, "onset_of_direct_absorption_at_10_per_μm_eV": 3.14, "direct_absorption_at_589_nm_per_μm": 0, "efficiency_of_an_ideal_solar_cell_0.5_μm_thick_by_direct_absorption_percent": 4.8}, "structure": {"cell": {"a": 5.868, "b": 5.501, "c": 7.142, "beta": 106.24}, "sites": [["Sr", "2e", 0.2144, 0.25, 0.4254], ["Cr", "2e", 0.7271, 0.25, 0.8091], ["Th", "2e", 0.2671, 0.25, 0.9419], ["N", "2e", 0.9038, 0.25, 0.0458], ["N", "2e", 0.9233, 0.25, 0.6664], ["N", "4f", 0.4603, 0.5056, 0.219]], "relaxed_in": "r²SCAN", "starting_structure": "a calculated one from the Alexandria database"}, "ground_state": {"method": "r²SCAN", "program": "dft", "energy_above_hull_meV_per_atom": 41, "magnetic_order": "none"}, "notes_on_the_results": {"notes": ["Every transition is moved up by 0.79 eV, which makes the least direct gap 2.94 eV, as in HSE06. The band gap in HSE06 is 2.71 eV, and without phonons nothing is absorbed between the two.", "The transition across r²SCAN's least direct gap, at a point near k = (0, 0.39, 0), is weak: its Kane energy 2|p|²/m is 0.28 eV, as a mean over polarisations. The first transition at that point whose mean Kane energy is 1 eV or more lies 2.74 eV higher.", "The polarisations' onsets lie close together: their spread, from where one reaches 1 per μm to where all do, is 0.02 eV.", "Up to 10 eV, the mean ε₂, smoothed by 0.1 eV, has peaks of 6.3 at 4.4 eV and 8.9 at 6.4 eV.", "Sunlight (AM1.5G) offers 3.9 mA/cm² above the band gap of 2.71 eV, of which a film 500 nm thick on a mirror, with no reflection at its front, absorbs 2.2 by direct transitions. With only the radiative loss of a perfect absorber with that gap, a film's efficiency would be 4.8%."]}, "run_times": {"this_property": ["HSE06 single point with band energies (14 atoms, 40 k-points, bands at 8 k-points): 15 s on 16 vCPUs (Intel Xeon).", "r²SCAN single point with independent-particle optics (14 atoms, 72 k-points, 146 bands, k·p interpolation between the k-points): 1.8 min on 4 vCPUs (Intel Xeon).", "r²SCAN single point with independent-particle optics (14 atoms, 72 k-points, 1 k-point for the optics, 66 empty bands): 40 s on 4 vCPUs (Intel Xeon).", "Together these used 14 vCPU-minutes."]}}